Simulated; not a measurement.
{"formula": "C18H30O2", "space_group": "P-1", "property": "electric field gradients and quadrupole couplings", "method": {"name": "r²SCAN+rVV10", "program": "dft", "known_error": "In our tests on 74 crystals, 83 quadrupole couplings of various elements lay typically 10% from the measured ones, and within 25% four times in five, though small ones can be far off."}, "notes": ["The gradients are for atoms at rest. Vzz is the tensor's principal value of largest size. A coupling is the size of eQVzz/h, for the isotope's tabulated quadrupole moment Q (Stone, IAEA, INDC(NDS)-0833, 2021). A site's number counts its element's sites in the structure's order.", "Our tests had no ²H. Where water or a CH₃, NH₃ or NH₄ group turns, a measured coupling is an average, and can be far smaller.", "The remaining notes are on the crystal's structure and ground state.", "In a crystal of molecules, the gap in r²SCAN+rVV10 was typically 35 to 45% narrower than by G₀W₀ in our tests."], "values": {"sites": {"C1": {"Vzz_1e21_V_per_m2": 0.68, "asymmetry": 0.64}, "C2": {"Vzz_1e21_V_per_m2": 4.27, "asymmetry": 0.05}, "C3": {"Vzz_1e21_V_per_m2": 0.53, "asymmetry": 0.33}, "C4": {"Vzz_1e21_V_per_m2": -0.75, "asymmetry": 0.75}, "C5": {"Vzz_1e21_V_per_m2": 0.47, "asymmetry": 0.33}, "C6": {"Vzz_1e21_V_per_m2": -3.16, "asymmetry": 0.56}, "C7": {"Vzz_1e21_V_per_m2": 2.02, "asymmetry": 0.26}, "C8": {"Vzz_1e21_V_per_m2": 1.91, "asymmetry": 0.12}, "C9": {"Vzz_1e21_V_per_m2": 0.3, "asymmetry": 0.46}, "H1": {"Vzz_1e21_V_per_m2": 2.8, "asymmetry": 0.09, "isotope": "2H", "quadrupole_coupling_size_MHz": 0.194, "highest_NQR_line_MHz": 0.15}, "H2": {"Vzz_1e21_V_per_m2": 2.83, "asymmetry": 0.02, "isotope": "2H", "quadrupole_coupling_size_MHz": 0.196, "highest_NQR_line_MHz": 0.148}, "H3": {"Vzz_1e21_V_per_m2": 2.67, "asymmetry": 0.09, "isotope": "2H", "quadrupole_coupling_size_MHz": 0.184, "highest_NQR_line_MHz": 0.142}, "H4": {"Vzz_1e21_V_per_m2": 2.8, "asymmetry": 0.01, "isotope": "2H", "quadrupole_coupling_size_MHz": 0.193, "highest_NQR_line_MHz": 0.145}, "H5": {"Vzz_1e21_V_per_m2": 2.78, "asymmetry": 0.03, "isotope": "2H", "quadrupole_coupling_size_MHz": 0.192, "highest_NQR_line_MHz": 0.146}, "H6": {"Vzz_1e21_V_per_m2": 2.75, "asymmetry": 0.04, "isotope": "2H", "quadrupole_coupling_size_MHz": 0.19, "highest_NQR_line_MHz": 0.144}, "H7": {"Vzz_1e21_V_per_m2": 2.73, "asymmetry": 0.03, "isotope": "2H", "quadrupole_coupling_size_MHz": 0.189, "highest_NQR_line_MHz": 0.143}, "H8": {"Vzz_1e21_V_per_m2": 2.8, "asymmetry": 0.03, "isotope": "2H", "quadrupole_coupling_size_MHz": 0.193, "highest_NQR_line_MHz": 0.146}, "H9": {"Vzz_1e21_V_per_m2": 2.64, "asymmetry": 0.09, "isotope": "2H", "quadrupole_coupling_size_MHz": 0.182, "highest_NQR_line_MHz": 0.141}, "H10": {"Vzz_1e21_V_per_m2": 2.77, "asymmetry": 0.01, "isotope": "2H", "quadrupole_coupling_size_MHz": 0.191, "highest_NQR_line_MHz": 0.144}, "H11": {"Vzz_1e21_V_per_m2": 2.79, "asymmetry": 0.02, "isotope": "2H", "quadrupole_coupling_size_MHz": 0.193, "highest_NQR_line_MHz": 0.146}, "H12": {"Vzz_1e21_V_per_m2": 2.81, "asymmetry": 0.03, "isotope": "2H", "quadrupole_coupling_size_MHz": 0.194, "highest_NQR_line_MHz": 0.147}, "H13": {"Vzz_1e21_V_per_m2": 2.94, "asymmetry": 0.1, "isotope": "2H", "quadrupole_coupling_size_MHz": 0.203, "highest_NQR_line_MHz": 0.157}, "H14": {"Vzz_1e21_V_per_m2": 2.83, "asymmetry": 0.02, "isotope": "2H", "quadrupole_coupling_size_MHz": 0.195, "highest_NQR_line_MHz": 0.148}, "H15": {"Vzz_1e21_V_per_m2": 2.8, "asymmetry": 0.01, "isotope": "2H", "quadrupole_coupling_size_MHz": 0.193, "highest_NQR_line_MHz": 0.146}, "O": {"Vzz_1e21_V_per_m2": 17.9, "asymmetry": 0.7, "Vzz_axis": "at 32° to its shortest bond (to C)", "isotope": "17O", "quadrupole_coupling_size_MHz": 11.1, "highest_NQR_line_MHz": 3.07}}}, "structure": {"cell": {"a": 6.353, "b": 6.401, "c": 10.566, "alpha": 91.88, "beta": 105.73, "gamma": 108.59}, "sites": [["C", "2i", 0.0189, 0.2474, 0.3046], ["C", "2i", 0.1095, 0.3218, 0.9554], ["C", "2i", 0.2429, 0.8619, 0.7143], ["C", "2i", 0.2781, 0.0622, 0.6342], ["C", "2i", 0.3205, 0.6889, 0.6541], ["C", "2i", 0.3331, 0.0908, 0.9388], ["C", "2i", 0.375, 0.9346, 0.8616], ["C", "2i", 0.4549, 0.1515, 0.0733], ["C", "2i", 0.4732, 0.7785, 0.3333], ["H", "2i", -0.0337, 0.359, 0.8886], ["H", "2i", 0.053, 0.4005, 0.2589], ["H", "2i", 0.0507, 0.2387, 0.0346], ["H", "2i", 0.088, 0.1362, 0.262], ["H", "2i", 0.1126, 0.2909, 0.4105], ["H", "2i", 0.1669, 0.1545, 0.649], ["H", "2i", 0.2141, 0.9937, 0.5291], ["H", "2i", 0.2152, 0.637, 0.5506], ["H", "2i", 0.255, 0.4769, -0.0026], ["H", "2i", 0.2946, 0.541, 0.7051], ["H", "2i", 0.3514, 0.8636, 0.3404], ["H", "2i", 0.4147, 0.6914, 0.2326], ["H", "2i", 0.4173, 0.2719, 0.1293], ["H", "2i", 0.4601, 0.6531, 0.4011], ["H", "2i", 0.5028, 0.7536, 0.6562], ["O", "2i", 0.1699, 0.1804, 0.8762]], "relaxed_in": "r²SCAN+rVV10", "starting_structure": "a measured one from the Crystallography Open Database"}, "ground_state": {"method": "r²SCAN+rVV10", "program": "dft", "energy_above_hull_meV_per_atom": 109, "magnetic_order": "none"}, "notes_on_the_results": {"notes": ["By Löwdin's projections, O's p orbital along the axis of Vzz holds 1.25 electrons, and the two across it 1.73 each on average. These counts move charge from anions to cations, so they compare only between sites with like neighbours, and to about 0.03 electron. In our tests such counts followed large changes of a gradient, but not always those of about 10%.", "The remaining notes are on the crystal's structure and ground state.", "Its volume ends 6% smaller than in the measured structure from which it began. The calculation leaves out thermal and zero-point expansion."]}, "run_times": {"this_property": ["r²SCAN+rVV10 single point with electric field gradients (50 atoms, 108 k-points): 14 s on 16 vCPUs (AMD EPYC).", "r²SCAN+rVV10 single point (50 atoms, 108 k-points): 24 s on 16 vCPUs (AMD EPYC).", "Together these used 10 vCPU-minutes."]}}